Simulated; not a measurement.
{"formula": "Hf2V2Ru", "space_group": "I4/mmm", "property": "magnetic moments under pressure", "method": {"name": "r²SCAN, from cells of slightly less and more volume with the shape and atoms relaxed, at 0 K", "program": "dft", "known_error": "In our tests of r²SCAN on three strongly magnetic metals, the net moment's fall with pressure was within 12% of the measured one in two of them, but three times too small in YFe₂, and in 29 crystals whose d ln m/d ln V was 1 or more, another meta-GGA found no magnetic order in half, and typically differed by a factor of two in the rest."}, "notes": ["r²SCAN can give V, Cr or Mn moments that are too large, or that the real metal lacks, and may then make it far too soft. In one test, on ten metals in which a third or more of the atoms were of those elements and had at least 1 μB, three bulk moduli were 24 to 43% below the measured ones, and the rest within 18%.", "The values leave out spin–orbit coupling.", "The remaining notes are on the crystal's structure and ground state.", "r²SCAN can give a metal moments that are too large, or that the real one lacks, and can choose the wrong order.", "r²SCAN's large moments on V made several metals' volumes over 5% too large in our tests."], "caution": "Some of these results are doubtful; see the notes after them.", "structure": {"cell": {"a": 3.227, "c": 16.312}, "sites": [["Hf", "4e", 0, 0, 0.4012], ["V", "4e", 0, 0, 0.2058], ["Ru", "2a", 0, 0, 0]], "relaxed_in": "r²SCAN", "starting_structure": "a guess, made by putting other elements into a known structure and scaling its cell"}, "values": {"log_moment_slope_with_log_volume": 2.35, "hydrostatic_bulk_modulus_GPa": 138}, "ground_state": {"method": "r²SCAN", "program": "dft", "energy_above_hull_meV_per_atom": 44, "magnetic_order": "antiferromagnetic"}, "notes_on_the_results": {"notes": ["With 2% less and more volume (steps of 0.02 in ln V), and the shape and atoms relaxed, in the same magnetic order, the pressure changes by +2.86 and −2.68 GPa, which is a bulk modulus of 138 GPa. Each 1% of volume changes a by 0.31% and c by 0.38%.", "The integral of the spin density's size, which is 0.96 μB per atom, changes by −4.97% when squeezed and by +4.43% when stretched, so d ln m/d ln V is 2.35.", "Its elastic constants didn't settle whether the structure is mechanically stable, and these results are for it with its symmetry kept.", "The remaining notes are on the crystal's structure and ground state.", "In its magnetic order, a distortion strains the crystal by up to 0.8%, which is averaged out in the structure that is given."]}, "run_times": {"this_property": ["r²SCAN relaxation in a fixed cell, 6 runs (10 atoms, 540 k-points, spin-polarised): from 24 s (1 step) to 90 s (4 steps) on 16 vCPUs, summing to 5.9 min."]}}